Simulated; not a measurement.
{"formula": "TiTe2", "space_group": "P-3m1", "property": "dilute substitutional solute", "of": {"solute": "P"}, "method": {"name": "r²SCAN+rVV10 supercell, relaxed in a fixed cell and corrected for its strain", "program": "dft", "known_error": "In pure non-magnetic metals, plain r²SCAN missed 22 measured heats of solution by 0.13 eV on average and up to 0.5, 32 changes of volume by 0.6 Å³ and up to 3.8, with transition metals' the worst, and 18 bindings with a vacancy by 0.07 eV and up to 0.2, and all three heats at saturation were 0.3 to 0.7 eV too high; no compound was checked."}, "notes": ["One atom of P took the place of one of Te or Ti in a supercell of 54 atoms that repeats every 11.3 Å, and the atoms were relaxed in the fixed cell. Each of two unlike sites was calculated.", "The values leave out spin–orbit coupling."], "caution": "The crystal's structure or ground state is in some doubt; see the notes after the results.", "values": {"replaces": "Te", "heat_of_solution_from_its_element_eV": 0.01, "chemical_potential_of_the_replaced_atom_for_that_heat_from_its_element_eV": -0.6, "heat_of_solution_at_saturation_eV": 0.84, "change_of_volume_Å3_per_solute_atom": -4.0}, "structure": {"cell": {"a": 3.78, "c": 6.622}, "sites": [["Ti", "1a", 0, 0, 0], ["Te", "2d", "1/3", "2/3", 0.2565]], "relaxed_in": "r²SCAN+rVV10", "starting_structure": "a measured one from the Crystallography Open Database"}, "ground_state": {"method": "r²SCAN+rVV10", "program": "dft", "energy_above_hull_meV_per_atom": 0, "magnetic_order": "none"}, "notes_on_the_results": {"notes": ["Its heat of solution on Te is 0.01 eV, counted from black P (space group Cmce; measured enthalpies usually start from red P or else from white P, which lies higher). That is for the growth of the host that favours the solute most, with a chemical potential, counted from the element at 0 K, of −0.60 eV for Te, in equilibrium with solid Ti₅Te₈ from the Materials Project. The heat would be 0.71 eV on Ti, in the growth that favours each. So those differences needn't be site preferences. The P prefers the site of Te to that of Ti by 1.89 eV where the host is grown poorest in Te, and the site of Te to that of Ti by 0.10 eV where it is poorest in Ti. At saturation the heat on Te is 0.84 eV, with chemical potentials, counted from the elements at 0 K, of −0.23 eV for P and 0.00 eV for Te, in equilibrium with elemental Te and solid Ti₂PTe₂ from the Materials Project. The higher the heat at saturation, the less dissolves.", "With the P on Te, relaxing moves the nearest atoms: 3 Ti by 0.15 Å inwards. The P ends 0.36 Å off the site, and as nearest neighbours has 3 Ti at 2.40 Å. By the cell's stress and the host's bulk modulus, each atom of P would shrink the crystal by 4.0 Å³, or 15% of a mean atom's volume. This state has no moments, and no run started with one on the solute.", "On Ti the P would change the volume by +6.5 Å³, and has 6 Te at 2.71 Å.", "No site between the atoms was calculated. Each cell was relaxed again after the P had been pushed 0.3 Å off its place, so that no symmetry could hold it. That gained no more than 0.02 eV. A lower form may still have been missed. Zero-point motion and the entropy of vibrations are left out.", "The remaining notes are on the crystal's structure and ground state.", "Only estimates put some other structures of this formula higher, so one may still be lower. They rest on stored DFT results in the DFT code's r²SCAN, shifted by a fit to the scale of the DFT code's r²SCAN+rVV10. Only the shift depends on structures that a learned potential relaxed."]}, "run_times": {"this_property": ["Choice of a supercell: 4 s on 16 vCPUs (Intel Xeon).", "r²SCAN+rVV10 single point, 3 runs (3 atoms, 2,250 k-points): 8 to 17 s each on 4 vCPUs (AMD EPYC), summing to 40 s.", "r²SCAN+rVV10 single point, 4 runs (54 atoms): from 48 s (18 k-points, spin-polarised) to 90 s (5×5×5 k-mesh) on 16 vCPUs (AMD EPYC), summing to 4.4 min.", "r²SCAN+rVV10 relaxation in a fixed cell, 6 runs (54 atoms, 18 k-points): from 44 s (5 steps) to 2.4 min (6 steps) on 16 vCPUs (AMD EPYC), summing to 8.3 min.", "Together these used 3.4 vCPU-hours.", "Its runs, timed or not, include those on the perfect crystal, but not any shared ones behind its elements' energies and its competing phases."]}}